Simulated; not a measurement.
{"formula": "KCoAsO4", "space_group": "R-3", "property": "refractive index and optical absorption", "method": {"name": "r²SCAN+U by independent particles, moved to HSE06's gap, without excitons, local fields, phonons or spin–orbit coupling", "program": "dft", "known_error": "We have no test on magnets, and in our tests on 54 other crystals with direct gaps over 1.2 eV, it missed the refractive index measured below the gap by 3% on average."}, "notes": ["In a magnet one shift for all transitions is crude, and those within an ion's own shell, which colour many such crystals, are missing.", "The onsets share the error of HSE06's gap. In our tests on 44 magnetic insulators of 3d metals, HSE06 missed the measured gap, mostly an edge of absorption, by 0.7 eV on average, and was usually too wide.", "The remaining notes are on the crystal's structure and ground state.", "In our tests on oxides, the gap in r²SCAN with a U missed measured ones by 0.5 eV on average, and was about as often too wide as too narrow.", "r²SCAN+U can choose the wrong magnetic order, or give one to a crystal that really has none."], "caution": "Some of these results are doubtful; see the notes after them.", "structure": {"cell": {"a": 5.047, "c": 28.677}, "sites": [["K", "6c", 0, 0, 0.2112], ["Co", "6c", 0, 0, 0.3356], ["As", "6c", 0, 0, 0.0611], ["O", "6c", 0, 0, 0.1194], ["O", "18f", 0.0079, 0.3488, 0.6245]], "relaxed_in": "r²SCAN+U (U = 2.3 eV on Co)", "starting_structure": "a calculated one from the Open Quantum Materials Database"}, "values": {"refractive_index_at_long_wavelengths": 1.71, "electronic_permittivity": 2.91, "refractive_index_at_589_nm": 1.73, "refractive_index_at_589_nm_by_polarisation": {"across c": 1.74, "along c": 1.72}, "birefringence_at_long_wavelengths": 0.017, "birefringence_at_589_nm": 0.021, "abbe_number": 38, "onset_of_direct_absorption_at_1_per_μm_eV": 4.27, "onset_above_band_gap_eV": 0.43, "onset_of_direct_absorption_at_10_per_μm_eV": 5.66, "direct_absorption_at_589_nm_per_μm": 0, "efficiency_of_an_ideal_solar_cell_0.5_μm_thick_by_direct_absorption_percent": 0.0}, "ground_state": {"method": "r²SCAN+U", "program": "dft", "energy_above_hull_meV_per_atom": 0, "magnetic_order": "antiferromagnetic"}, "notes_on_the_results": {"notes": ["Every transition is moved up by 0.82 eV, which makes the least direct gap 3.84 eV, as in HSE06. That is also its band gap.", "The transition across r²SCAN+U's least direct gap is forbidden or nearly so: its Kane energy 2|p|²/m is under 0.01 eV. The first transition at that point whose mean Kane energy is 1 eV or more lies 1.99 eV higher.", "Direct absorption that is under 1 per μm, but can still matter in a thick piece, begins at the least direct gap of 3.84 eV.", "Some polarisation reaches 1 per μm at 4.21 eV, but from 4.49 to 4.80 eV none does, and only at 4.97 eV do they all. By axis, it is first reached at 4.24 eV across c and 4.95 eV along c. In between, the strongest absorption falls back to 0.37 per μm, at 4.71 eV.", "Up to 11 eV, the mean ε₂, smoothed by 0.1 eV, has peaks of 2.4 at 7.1 eV and 2.4 at 10.7 eV.", "The order of its spins splits polarisations that the given structure makes alike, so the spread of the onsets is unsure, and the birefringence may owe something to that order.", "A weaker band lies below the main absorption, and the onset at 1 per μm may be either's."]}, "run_times": {"this_property": ["HSE06 single point with band energies (28 atoms, 16 k-points, bands at 4 k-points, spin-polarised): 1.9 min on 16 vCPUs (Intel Xeon).", "r²SCAN+U single point with independent-particle optics (28 atoms, 128 k-points, 238 bands, k·p interpolation between the k-points, spin-polarised): 7.8 min on 16 vCPUs (Intel Xeon).", "r²SCAN+U single point with independent-particle optics (28 atoms, 128 k-points, 1 k-point for the optics, 66 empty bands, spin-polarised): 2.4 min on 16 vCPUs (Intel Xeon).", "Together these used 3.2 vCPU-hours."]}}